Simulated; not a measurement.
{"formula": "LaYAgAu", "space_group": "Amm2", "property": "Bader charges", "method": {"name": "r²SCAN, with Bader's analysis of the density", "program": "our DFT code", "known_error": "In our tests on over 100 crystals, our DFT code's and VASP's mean charges of an element differed by 0.01 e in the median, and by about 0.3 e at most, in perchlorates, where our DFT code's match a calculation with all the electrons."}, "notes": ["A Bader charge is not an oxidation state: in a salt it's usually smaller, and in an alloy it also counts how the atoms share the space.", "Our own script averages the atoms' charges, and gives any maximum of the density on a bond between two like atoms of a non-metal or metalloid to those atoms.", "Electrons between the atoms, as in an electride, count as an atom's unless the density has a maximum there.", "The values leave out spin–orbit coupling."], "structure": {"cell": {"a": 4.764, "b": 3.88, "c": 11.313}, "sites": [["La", "2a", 0, 0, 0], ["Y", "2b", 0.5, 0, 0.2756], ["Ag", "2b", 0.5, 0, 0.5587], ["Au", "2a", 0, 0, 0.7244]], "relaxed_in": "r²SCAN", "starting_structure": "a calculated one from the Alexandria database"}, "values": {"mean_charges_e": {"La": 1.4, "Y": 1.66, "Ag": -1.3, "Au": -1.76}, "mean_basin_volumes_Å3": {"La": 23.8, "Y": 18.0, "Ag": 29.5, "Au": 33.3}}, "ground_state": {"method": "r²SCAN", "program": "our DFT code", "energy_above_hull_meV_per_atom": 31, "magnetic_order": "none"}, "run_times": {"this_property": ["Our DFT code, r²SCAN single point with Bader charges (4 atoms, 1,920 k-points): 55 s on 4 vCPUs (AMD EPYC)."]}}